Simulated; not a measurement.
{"formula": "LaY2InO", "space_group": "P4/mmm", "property": "relaxed structure and formation energy", "method": {"name": "r²SCAN", "program": "dft", "known_error": "On compounds other than oxides and halides in our tests, it missed measured formation enthalpies by 0.06 eV per atom and volumes by 1.6% on average. Its competing phases and elements may have used any of our builds. Put on one zero, their energies agreed within 0.13 meV per atom in nine of ten, but about one magnetic run in fifty ended in another state."}, "notes": ["A learned potential took the relaxation's first steps, and DFT finished it. No distortion of lower symmetry was looked for, except any that an order of spins or orbitals brings, so the crystal may be unstable against one.", "The hull is built from a list of measured and predicted phases of these elements, in the same method. Most of those were relaxed by a learned potential and then loosely by DFT, which in a few left the potential's cell as it was.", "In our tests the cohesive energies of 22 transition metals missed by 0.4 eV per atom on average, and a compound carries its elements' errors in proportion.", "The states at the Fermi level are averaged over about 0.1 eV.", "Our list of phases has no other structure of this formula, so none was compared."], "structure": {"cell": {"a": 4.823, "c": 5.031}, "sites": [["La", "1a", 0, 0, 0], ["Y", "2e", 0, 0.5, 0.5], ["In", "1c", 0.5, 0.5, 0], ["O", "1b", 0, 0, 0.5]], "relaxed_in": "r²SCAN", "before_relaxation": {"source": "a calculated one from the Alexandria database", "space_group": "P4/mmm", "cell": {"a": 4.847, "c": 5.036}, "sites": [["La", "1a", 0, 0, 0], ["Y", "2e", 0, 0.5, 0.5], ["In", "1c", 0.5, 0.5, 0], ["O", "1b", 0, 0, 0.5]]}}, "values": {"formation_energy_eV_per_atom": -1.542, "energy_above_hull_meV_per_atom": 51, "cohesive_energy_eV_per_atom": 5.02, "band_gap_eV": 0.0, "states_at_fermi_level_per_eV_per_atom": 0.6, "unenhanced_sommerfeld_coefficient_mJ_per_K2_per_mol_of_atoms": 1.42, "density_g_per_cm3": 6.35, "volume_Å3_per_atom": 23.41, "magnetic_order": "none", "dimensions_of_bonding": 3, "is_polar": false, "nearest_neighbours_Å": {"Y–O": 2.41, "La–O": 2.52, "La–In": 3.41}, "neighbours": {"La": "2 O at 2.52 Å (180° apart), 4 In at 3.41 Å and 8 Y at 3.48 Å", "Y": "2 O at 2.41 Å (180° apart), 4 Y at 3.41 Å, 4 La at 3.48 Å and 4 In at 3.48 Å", "In": "4 La at 3.41 Å and 8 Y at 3.48 Å [cuboctahedron]", "O": "4 Y at 2.41 Å and 2 La at 2.52 Å [OY₄La₂ octahedron]"}, "lowest_mixture_of_other_formulas": [{"formula": "Y2In", "space_group": "P6_3/mmc", "share_of_atoms": 0.4, "formation_energy_eV_per_atom": -0.495, "structure_is_from": "the Materials Project"}, {"formula": "Y2O3", "space_group": "Ia-3", "share_of_atoms": 0.333, "formation_energy_eV_per_atom": -3.871, "structure_is_from": "the Materials Project"}, {"formula": "La3In", "space_group": "P6_3/mmc", "share_of_atoms": 0.267, "formation_energy_eV_per_atom": -0.392, "structure_is_by_analogy": true}], "energy_above_that_mixture_meV_per_atom": 51}, "notes_on_the_results": {"notes": ["The formation energy is relative to double hcp La, hcp Y (ferromagnetic in r²SCAN, unlike the real metal; the moments lower that metal by about 40 meV per Y atom), tetragonal In and O₂ molecules.", "The La₃In in the mixture lies 6 meV per atom below a measured form, which is in space group Pm-3m (COD 1538828).", "No lower state came from starting with parallel or opposed spins. The relaxation ended with a net 0.12 μB in its cell of 5 atoms, which counts as only a trace, so the final run had no spin."]}, "run_times": {"relaxation_and_ground_state": ["The learned potential PET-MAD, first guess at the structure, which DFT may not use (5 atoms): 10 s on 4 vCPUs (AMD EPYC).", "r²SCAN single point, 12 runs: from 6 s (5 atoms, 250 k-points, light settings) to 21 s (5 atoms, 250 k-points, spin-polarised, light settings) on 4 vCPUs, summing to 2.5 min.", "r²SCAN relaxation, 3 runs (5 atoms): from 14 s (700 k-points, 4 steps) to 25 s (320 k-points, spin-polarised, 5 steps) on 4 vCPUs (AMD EPYC), summing to 60 s.", "r²SCAN single point with band energies (5 atoms, 360 k-points, bands at 193 k-points): 14 s on 4 vCPUs (AMD EPYC).", "Together these used 15 vCPU-minutes."]}}